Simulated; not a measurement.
{"formula": "Ni9Al2Te", "space_group": "P4/mmm", "property": "relaxed structure and formation energy", "method": {"name": "r²SCAN", "program": "dft", "known_error": "On magnetic metals in our tests, it missed measured formation enthalpies by 0.08 eV per atom and volumes by 2% on average. Its competing phases and elements may have used any of our builds. Put on one zero, their energies agreed within 0.13 meV per atom in nine of ten, but about one magnetic run in fifty ended in another state."}, "notes": ["A learned potential took the relaxation's first steps, and DFT finished it. No distortion of lower symmetry was looked for, except any that an order of spins or orbitals brings, so the crystal may be unstable against one.", "The values with spin–orbit coupling rest on a further run, with no atom moved and the spins started along c. All the others leave it out.", "The hull is built from a list of measured and predicted phases of these elements, in the same method. Most of those were relaxed by a learned potential and then loosely by DFT, which in a few left the potential's cell as it was.", "In our tests the cohesive energies of 22 transition metals missed by 0.4 eV per atom on average, and a compound carries its elements' errors in proportion.", "The states at the Fermi level are averaged over about 0.1 eV.", "A label such as Ni1 counts that element's sites, in the structure's order.", "The formation energy is relative to ferromagnetic fcc Ni, fcc Al and trigonal Te.", "Our list of phases has no other structure of this formula, so none was compared."], "caution": "Some of these results are doubtful; see the notes after them.", "values": {"formation_energy_eV_per_atom": -0.254, "energy_above_hull_meV_per_atom": 75, "cohesive_energy_eV_per_atom": 4.53, "band_gap_eV": 0.0, "states_at_fermi_level_per_eV_per_atom": 0.65, "unenhanced_sommerfeld_coefficient_mJ_per_K2_per_mol_of_atoms": 1.53, "density_g_per_cm3": 8.49, "volume_Å3_per_atom": 11.56, "magnetic_order": "ferromagnetic", "kind_of_order_is_decided_in_this_method": false, "net_moment_μB_per_formula_unit": 1.85, "formation_energy_with_spin_orbit_eV_per_atom": -0.251, "band_gap_with_spin_orbit_eV": 0.0, "states_at_fermi_level_with_spin_orbit_per_eV_per_atom": 0.65, "dimensions_of_bonding": 3, "is_polar": false, "nearest_neighbours_Å": {"Ni–Al": 2.47, "Ni–Ni": 2.49, "Ni–Te": 2.54}, "neighbours": {"Ni1": "4 Te at 2.54 Å and 8 Ni at 2.63 Å", "Ni2": "4 Al at 2.47 Å and 8 Ni (4 at 2.50 and 4 at 2.54 Å) [cuboctahedron]", "Ni3": "8 Ni (4 at 2.49 and 4 at 2.50 Å) and 4 Al at 2.54 Å [cuboctahedron]", "Ni4": "8 Ni (2 at 2.49, 4 at 2.54 and 2 at 2.63 Å), 2 Al at 2.51 Å and 2 Te at 2.63 Å", "Al": "12 Ni (4 at 2.47, 4 at 2.51 and 4 at 2.54 Å) [cuboctahedron]", "Te": "12 Ni (4 at 2.54 and 8 at 2.63 Å) [TeNi₁₂ cuboctahedron]"}, "shortest_distances_of_other_pairs_Å": {"Al–Al": 3.39}, "lowest_mixture_of_other_formulas": [{"formula": "Ni3Al", "space_group": "Pm-3m", "share_of_atoms": 0.5, "formation_energy_eV_per_atom": -0.424, "structure_is_from": "the Materials Project"}, {"formula": "Ni5AlTe2", "space_group": "I4/mmm", "share_of_atoms": 0.333, "formation_energy_eV_per_atom": -0.351, "structure_is_by_analogy": true}, {"formula": "Ni", "share_of_atoms": 0.167}], "energy_above_that_mixture_meV_per_atom": 75}, "structure": {"cell": {"a": 3.594, "c": 10.742}, "sites": [["Ni", "1a", 0, 0, 0], ["Ni", "2e", 0, 0.5, 0.5], ["Ni", "2g", 0, 0, 0.3386], ["Ni", "4i", 0, 0.5, 0.1787], ["Al", "2h", 0.5, 0.5, 0.3423], ["Te", "1c", 0.5, 0.5, 0]], "relaxed_in": "r²SCAN", "before_relaxation": {"source": "a calculated one from the Alexandria database", "space_group": "P4/mmm", "cell": {"a": 3.637, "c": 10.811}, "sites": [["Ni", "1a", 0, 0, 0], ["Ni", "2e", 0, 0.5, 0.5], ["Ni", "2g", 0, 0, 0.3374], ["Ni", "4i", 0, 0.5, 0.1775], ["Al", "2h", 0.5, 0.5, 0.3425], ["Te", "1c", 0.5, 0.5, 0]]}}, "notes_on_the_results": {"notes": ["Through its 4 Te, Ni1 shares edges with 12 Ni, and corners with 20 Ni (Ni–Te–Ni 119 to 180°). Through its 2 Te, Ni4 shares edges with 3 Ni, and corners with 16 Ni (Ni–Te–Ni 58 to 180°). That count leaves out Al.", "The magnetic order is undecided, since the lowest states are too close to rank with confidence. DFT often gives a metal weak moments that the real one lacks, so this one's may not be real."]}, "run_times": {"relaxation_and_ground_state": ["The learned potential PET-OMat, first guess at the structure, which DFT may not use (12 atoms): 10 s on 4 vCPUs (AMD EPYC).", "r²SCAN single point, 9 runs (12 atoms): from 12 s (100 k-points, spin-polarised) to 46 s (324 k-points, spin-polarised, light settings) on 4 vCPUs (AMD EPYC), summing to 3.7 min.", "r²SCAN single point, 11 runs (spin-polarised): from 10 s (12 atoms, 588 k-points) to 75 s (24 atoms, 392 k-points) on 16 vCPUs (AMD EPYC), summing to 6.4 min.", "r²SCAN relaxation (12 atoms, 288 k-points, spin-polarised, 5 steps): 16 s on 16 vCPUs (AMD EPYC).", "r²SCAN single point, 7 runs (spin-polarised, light settings): from 60 s (12 atoms, 324 k-points) to 2.3 min (24 atoms, 200 k-points) on 16 vCPUs, summing to 11 min.", "r²SCAN single point with band energies (12 atoms, 784 k-points, bands at 170 k-points, spin-polarised): 21 s on 16 vCPUs (AMD EPYC).", "r²SCAN single point with density of states (12 atoms, 128 k-points, 1,024-point k-mesh for the density of states, spin-polarised): 16 s on 16 vCPUs (AMD EPYC).", "r²SCAN+SOC single point with density of states (12 atoms, 128 k-points, 1,024-point k-mesh for the density of states): 39 s on 16 vCPUs (AMD EPYC).", "Together these used 5.3 vCPU-hours."]}}